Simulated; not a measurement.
{"formula": "ScCo4Ga3", "space_group": "P4/mmm", "property": "magnetocrystalline anisotropy and orbital moments", "method": {"name": "r²SCAN with spin–orbit coupling, in the projected form, by second variation, summed by tetrahedra, without the spins' canting", "program": "dft", "known_error": "On 20 ferromagnetic metals in our tests, given their measured structures and orders, it had the measured easy direction for 16 and the anisotropy constant within a factor of two for 10, but another order can reverse its sign. r²SCAN has no unique form for spins that can tilt. On 60 random magnets with small cells, in the DFT code but with smearing, older PAW data and coarser k-meshes, the spin–orbit part in its multicollinear form, which we trust less, differed from the projected form's by a median of 21%, and had the other sign for 6."}, "notes": ["In the calculated order, spins are opposed in all of the Co–Co pairs at 2.69 Å and in none at 2.94 Å. The real crystal's pattern can be another.", "The anisotropy is for 0 K, and includes the dipolar energy. We haven't tested the orbital moments against measurements.", "The remaining notes are on the crystal's structure and ground state.", "r²SCAN puts the magnetic metals Cr, Fe and Co too low in energy beside many of their compounds, so one that has been made can seem unstable, most of all where that element is among its competing phases.", "r²SCAN can give a metal moments that are too large, or that the real one lacks, and can choose the wrong order."], "values": {"anisotropy_constant_MJ_per_m3": -0.25, "anisotropy_energy_meV_per_magnetic_atom": -0.04, "easy_plane_at_right_angles_to": "c", "direction_is_clear_of_the_k_point_error": true, "orbital_moments_μB": {"spins along c": {"Co": 0.031}, "spins along a": {"Co": 0.041}}}, "structure": {"cell": {"a": 4.157, "c": 5.773}, "sites": [["Sc", "1a", 0, 0, 0], ["Co", "4i", 0, 0.5, 0.2669], ["Ga", "1b", 0, 0, 0.5], ["Ga", "1c", 0.5, 0.5, 0], ["Ga", "1d", 0.5, 0.5, 0.5]], "relaxed_in": "r²SCAN", "starting_structure": "a calculated one from the Alexandria database"}, "ground_state": {"method": "r²SCAN", "program": "dft", "energy_above_hull_meV_per_atom": 35, "magnetic_order": "antiferromagnetic"}, "notes_on_the_results": {"notes": ["Spin–orbit coupling is added to the collinear state by second variation. In r²SCAN the spin moments within atomic spheres are Co ±0.92 μB.", "The spins lie in the plane at right angles to c. Along c they cost 0.0397 meV per magnetic atom more, so K = −0.255 MJ/m³, to within about 0.106 from the k-points and how they are summed.", "In meV per magnetic atom, the energy along a less that along c is made of −0.0318 from spin–orbit coupling in second variation with smearing, +0.0008 from removing the smearing and −0.0087 from the dipolar fields between the atoms (without a sample's shape). Half the change in each element's spin–orbit energy is Sc +0.0002, Co −0.0429, Ga +0.0107. That splits what two elements cause together equally between them, and would add up to the first part if second order were exact.", "Orbital moments are means over a site's atoms, projected on orthogonalised (Löwdin) atomic orbitals, in second variation, and positive where parallel to the atom's spin.", "The dipolar part is summed over the spin density of the run without spin–orbit coupling. It leaves out each atom's field on itself, taking an atom to be all the points that lie nearest to it. With touching spheres as the atoms, it would be −0.0077 meV per magnetic atom, in place of −0.0087.", "In its projected form, r²SCAN sees the spin density only along the direction that is being tested, so a tilt of the spins away from that direction has no exchange field. Symmetry lets the spins cant when they lie along some of these directions. The projected form leaves out the energy of that canting, which can exceed the whole anisotropy, and reverse its sign.", "The finest k-mesh has 15,309 points. The directions' energies are summed on it by tetrahedra, which have no smearing but converge more slowly with the k-mesh. The density, the spin and orbital moments and the elements' shares have a Gaussian smearing of 0.1 eV. The PAW data and the cutoff, of 561 eV, are the defaults of the DFT code."]}, "run_times": {"this_property": ["r²SCAN single point (8 atoms, 567 k-points, spin-polarised): 72 s on 4 vCPUs (Intel Xeon).", "NumPy and SciPy, dipolar sum over the spin density: 8 s on 4 vCPUs (Intel Xeon).", "r²SCAN single point with force-theorem magnetic anisotropy, continued from the converged state, 2 runs (8 atoms, 567 k-points, spin-polarised): 13 min (4,536-point k-mesh for the non-self-consistent bands) and 25 min (15,309-point k-mesh for the non-self-consistent bands) on 4 vCPUs (Intel Xeon).", "Together these used 2.6 vCPU-hours."]}}